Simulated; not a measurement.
{"material": "amorphous SiO₂/largely crystalline HfO₂ with an oxide layer of 75% Ta and 25% Be", "family": "dipole layers between amorphous silica and largely crystalline hafnia", "design": {"dopant": "Ta", "codopant": "Be", "share": 25}, "added_cations_1e14_per_cm2": {"Be": 1.81, "Ta": 5.44}, "method": "Learned potentials made this structure. NEP89 quenched the two films, and PET-MAD relaxed them, and then, with every mass set to 25 u, melted the middle of the stack at 5000 K, held it at 3200 K for 4.5 ps, cooled it to 1400 K in 9 ps and then to 100 K, and relaxed it. r²SCAN at 500 eV (PAW, Γ point, dipole correction) then relaxed it for up to 12 steps, towards 0.12 eV/Å. Atoms tagged 0 stayed where the potentials put them, and those tagged 2 moved as one body. The undoped stacks' and crystalline oxides' values were calculated beforehand in the DFT code, with the same PAW files. A threshold shift is the vacuum step of a blank, which is the same stack with a layer of HfO₂, less this stack's.", "check_against_measurements": "This method missed its check: for six elements, differences between mean shifts were 0.32 V off, where 0.25 was allowed and predicting no change gives 0.44. That supports a large change's direction, and not its size. The other quantities are unchecked. No measured shift was compared for Be.", "limits": "There is no silicon channel, gate metal or fixed charge, and the layer was put at the interface by hand. The potentials have no explicit long-range electrostatics. PET-MAD's energies favour large dipoles more than r²SCAN's do, so it probably exaggerates differences between layers. The slab's free faces can set its gap. The melt's height is fixed by an assumed volume for each oxide, which the added thickness mostly repeats.", "note": "This is one small glass. Its step scatters from glass to glass by 0.6 to 1.2 V, depending on the layer, so only the mean of many is a prediction. A state's shares are as the DFT code divides it among the atoms, and another division would give other shares.", "zero_of_the_shifts": "The blank only adds HfO₂ to HfO₂, which should shift nothing, yet its vacuum step lies 0.26 ± 0.05 V from that of the stack with no layer, for an unknown cause. So the zero of these shifts is unsure by about that much, and those from the blank were mostly more negative than the measured ones. This layer's mean shift is negative from the blank and positive from the stack with no layer, so the calculation doesn't show which way it moves a threshold.", "threshold_shift_of_all_cells_V": {"mean": -0.051, "standard_error": 0.069, "cells": 128, "mean_from_the_stack_with_no_layer": 0.214}, "r2SCAN": {"vacuum_step_hafnia_less_silica_eV": -1.944, "slab_gap_eV": 4.089, "highest_filled_state_shares": {"Si": 0.0, "O": 0.96, "Hf": 0.04, "Ta": 0.0, "Be": 0.0}, "lowest_empty_state_shares": {"Si": 0.0, "O": 0.36, "Hf": 0.36, "Ta": 0.27, "Be": 0.0}, "threshold_shift_V": 0.251, "largest_force_left_eV_per_angstrom": 0.093, "dopants": {"Be": {"effective_coordination_number": 3.26, "oxygen_bond_angstrom": 1.624, "share_of_its_oxygens_on_Si": 0.67, "share_of_its_oxygens_on_Hf": 0.33}, "Ta": {"effective_coordination_number": 4.49, "oxygen_bond_angstrom": 1.905, "share_of_its_oxygens_on_Si": 0.24, "share_of_its_oxygens_on_Hf": 0.56}}, "Si_O_Si_bridges": 41, "oxygens_on_one_Si": 14, "O_O_bonds": 0}, "structure_from_the_learned_potentials": {"cell_angstrom": [10.5, 10.5, 29.0], "elements": "Si O O O O O Si O O O O O Si Si O Si O O O Si O O O Si O Si Si Si O O Si Si O Si Si Si O O O Si Si O Si O O Si O O O O O Si O Si O O O O Si O Si O Si O O O O O O O O O O O O O O O Hf Hf O O O O O Hf Hf Hf Hf O O O O O O O Hf O Hf Hf O Hf O Hf Hf O O O O O Hf O O O O O O Hf O O O Hf O O Hf Hf O Hf O O Hf O Hf Hf O Hf O O O O O O Hf Hf O O Ta Ta O O O Ta Ta O Ta O Be O O O O Be O Ta O O O O O", "tags": "1101111100111111100001001000011101100010000010000010101010100010111001111112221212212121112122112122222122211121121221121211111222122122111222111111111111111111111111111", "positions_angstrom": [[10.307, 1.521, 11.728], [1.32, 6.545, 12.783], [5.498, 1.942, 7.644], [6.651, 5.986, 11.101], [9.978, 2.884, 12.554], [3.641, 7.856, 9.824], [2.525, 6.803, 9.284], [4.818, 3.258, 12.803], [8.62, 5.064, 6.544], [3.021, 6.167, 7.85], [6.231, 1.605, 11.485], [8.782, 4.487, 10.956], [4.994, 8.605, 10.271], [8.877, 4.064, 12.499], [4.104, 6.04, 12.265], [10.051, 2.99, 16.554], [7.439, 3.502, 13.005], [2.45, 4.68, 5.641], [6.457, 4.384, 7.873], [3.416, 8.642, 6.105], [3.221, 0.674, 7.284], [8.312, 6.02, 9.002], [1.993, 8.897, 6.901], [6.089, 3.212, 6.822], [0.054, 4.43, 16.136], [8.752, 9.887, 7.166], [2.376, 6.126, 6.335], [6.188, 8.374, 7.656], [5.011, 3.895, 5.818], [3.987, 1.94, 9.78], [2.506, 5.655, 12.056], [4.815, 1.06, 10.858], [9.232, 0.253, 5.866], [8.255, 5.996, 10.604], [3.468, 3.445, 13.706], [0.744, 7.982, 7.428], [3.233, 3.182, 7.636], [9.786, 8.64, 7.338], [1.127, 7.578, 8.96], [7.53, 5.58, 7.66], [8.826, 3.444, 6.445], [0.48, 1.343, 7.484], [0.002, 1.269, 5.924], [3.533, 9.895, 5.075], [2.273, 5.702, 10.443], [3.462, 3.5, 6.037], [7.404, 2.807, 5.974], [4.726, 8.61, 7.038], [8.807, 0.345, 8.485], [3.287, 2.171, 5.13], [6.361, 6.659, 13.646], [3.953, 1.818, 8.185], [3.873, 0.782, 12.083], [2.821, 0.724, 5.678], [2.404, 4.171, 12.703], [9.991, 2.781, 5.517], [4.987, 10.187, 10.062], [9.069, 2.975, 7.987], [5.626, 6.588, 12.185], [6.768, 6.92, 7.238], [9.789, 1.638, 8.544], [0.836, 6.633, 6.497], [6.205, 2.48, 12.866], [7.237, 9.408, 6.992], [3.912, 7.523, 14.886], [10.228, 1.75, 10.116], [1.22, 0.942, 12.204], [3.229, 7.18, 5.424], [1.272, 0.677, 5.163], [9.183, 7.056, 11.375], [6.344, 1.663, 14.305], [6.196, 8.24, 9.262], [3.472, 1.896, 20.246], [9.085, 3.165, 17.886], [5.637, 6.248, 16.938], [10.032, 5.356, 23.876], [1.975, 5.362, 23.915], [7.543, 3.614, 22.107], [0.378, 10.397, 16.632], [0.827, 0.107, 23.496], [8.823, 1.692, 20.258], [10.069, 3.606, 21.919], [1.976, 8.856, 23.916], [7.289, 7.232, 18.569], [4.776, 5.368, 23.857], [2.32, 8.538, 18.537], [3.407, 8.861, 22.381], [9.721, 3.614, 19.746], [1.681, 8.0, 14.438], [9.294, 6.08, 17.858], [4.778, 1.867, 23.859], [3.282, 9.057, 20.29], [10.069, 7.108, 21.919], [4.818, 7.113, 21.899], [4.054, 9.76, 17.985], [6.728, 3.857, 16.439], [8.66, 5.364, 22.403], [3.982, 4.366, 14.917], [8.659, 1.864, 22.403], [0.827, 7.109, 23.498], [7.545, 7.116, 22.108], [6.068, 0.116, 23.491], [4.776, 8.865, 23.855], [5.488, 8.145, 17.93], [0.828, 3.608, 23.498], [2.289, 0.108, 22.098], [4.817, 3.611, 21.903], [10.099, 8.066, 13.719], [7.192, 9.201, 13.643], [8.845, 5.354, 20.349], [6.069, 3.615, 23.49], [6.094, 1.677, 19.85], [8.917, 9.136, 20.202], [7.216, 5.366, 23.92], [1.155, 8.446, 16.683], [2.291, 3.611, 22.101], [10.032, 8.864, 23.875], [7.584, 0.406, 19.126], [9.222, 10.21, 15.384], [1.978, 1.857, 23.915], [9.407, 0.144, 18.18], [6.069, 7.116, 23.488], [0.75, 4.676, 19.087], [2.526, 4.757, 17.446], [9.261, 7.185, 19.615], [0.776, 5.865, 17.273], [1.832, 6.304, 15.579], [3.408, 1.86, 22.384], [7.219, 1.867, 23.925], [7.541, 0.117, 22.109], [2.459, 3.521, 19.083], [7.216, 8.867, 23.921], [3.407, 5.363, 22.383], [4.452, 0.158, 19.743], [2.288, 7.111, 22.096], [8.659, 8.866, 22.402], [1.402, 10.35, 18.542], [6.65, 4.502, 19.033], [6.11, 8.831, 16.186], [4.816, 0.114, 21.902], [10.036, 1.858, 23.872], [10.067, 0.104, 21.916], [3.739, 5.795, 16.178], [0.036, 0.412, 19.875], [0.823, 2.242, 19.779], [6.178, 9.53, 19.395], [7.405, 5.595, 17.337], [8.971, 9.593, 13.683], [3.663, 4.723, 20.12], [9.068, 5.447, 13.375], [5.377, 8.194, 11.814], [2.601, 0.32, 13.376], [5.293, 3.495, 19.75], [3.634, 7.208, 17.9], [7.19, 2.191, 15.913], [7.94, 6.127, 15.664], [10.074, 6.731, 12.63], [0.697, 7.396, 19.058], [0.706, 1.886, 16.733], [8.974, 2.415, 15.436], [2.538, 8.956, 12.935], [7.777, 6.043, 14.167], [4.407, 10.132, 14.359], [5.425, 8.67, 14.484], [2.865, 2.058, 14.246], [4.356, 3.105, 18.228], [1.405, 10.141, 14.848], [9.251, 0.372, 12.319], [6.95, 0.998, 17.304]]}, "structure_after_r2SCAN": {"cell_angstrom": [10.5, 10.5, 29.0], "elements": "Si O O O O O Si O O O O O Si Si O Si O O O Si O O O Si O Si Si Si O O Si Si O Si Si Si O O O Si Si O Si O O Si O O O O O Si O Si O O O O Si O Si O Si O O O O O O O O O O O O O O O Hf Hf O O O O O Hf Hf Hf Hf O O O O O O O Hf O Hf Hf O Hf O Hf Hf O O O O O Hf O O O O O O Hf O O O Hf O O Hf Hf O Hf O O Hf O Hf Hf O Hf O O O O O O Hf Hf O O Ta Ta O O O Ta Ta O Ta O Be O O O O Be O Ta O O O O O", "tags": "1101111100111111100001001000011101100010000010000010101010100010111001111112221212212121112122112122222122211121121221121211111222122122111222111111111111111111111111111", "positions_angstrom": [[10.199, 1.426, 11.719], [1.194, 6.421, 12.758], [5.498, 1.942, 7.644], [6.525, 5.886, 11.041], [9.833, 2.768, 12.566], [3.596, 7.776, 9.829], [2.471, 6.755, 9.274], [4.689, 3.164, 12.737], [8.62, 5.064, 6.544], [3.021, 6.167, 7.85], [6.147, 1.528, 11.428], [8.674, 4.412, 10.954], [4.94, 8.54, 10.246], [8.752, 3.961, 12.49], [3.967, 5.95, 12.221], [9.764, 2.825, 16.472], [7.293, 3.43, 12.983], [2.45, 4.68, 5.641], [6.457, 4.384, 7.873], [3.416, 8.642, 6.105], [3.221, 0.674, 7.284], [8.293, 6.001, 9.017], [1.993, 8.897, 6.901], [6.089, 3.212, 6.822], [-0.247, 4.255, 16.009], [8.752, 9.887, 7.166], [2.376, 6.126, 6.335], [6.188, 8.374, 7.656], [5.011, 3.895, 5.818], [3.937, 1.911, 9.778], [2.374, 5.551, 12.005], [4.721, 0.98, 10.836], [9.232, 0.253, 5.866], [8.146, 5.925, 10.607], [3.324, 3.324, 13.621], [0.744, 7.982, 7.428], [3.233, 3.182, 7.636], [9.786, 8.64, 7.338], [1.098, 7.569, 8.96], [7.53, 5.58, 7.66], [8.826, 3.444, 6.445], [0.48, 1.343, 7.484], [0.002, 1.269, 5.924], [3.533, 9.895, 5.075], [2.165, 5.629, 10.393], [3.462, 3.5, 6.037], [7.404, 2.807, 5.974], [4.726, 8.61, 7.038], [8.807, 0.345, 8.485], [3.287, 2.171, 5.13], [6.2, 6.514, 13.595], [3.953, 1.818, 8.185], [3.791, 0.671, 12.066], [2.821, 0.724, 5.678], [2.27, 4.048, 12.611], [9.991, 2.781, 5.517], [4.87, 10.116, 10.027], [9.069, 2.975, 7.987], [5.491, 6.479, 12.124], [6.768, 6.92, 7.238], [9.789, 1.638, 8.544], [0.836, 6.633, 6.497], [6.078, 2.388, 12.808], [7.237, 9.408, 6.992], [3.705, 7.376, 14.864], [10.184, 1.73, 10.124], [1.121, 0.853, 12.175], [3.229, 7.18, 5.424], [1.272, 0.677, 5.163], [9.031, 6.988, 11.421], [6.171, 1.496, 14.191], [6.177, 8.221, 9.266], [3.138, 1.648, 20.151], [8.751, 3.016, 17.773], [5.359, 6.008, 16.901], [9.66, 5.115, 23.782], [1.602, 5.12, 23.821], [7.17, 3.372, 22.013], [0.175, 10.284, 16.57], [0.454, -0.135, 23.402], [8.49, 1.468, 20.162], [9.697, 3.364, 21.824], [1.604, 8.614, 23.821], [6.996, 6.974, 18.522], [4.404, 5.126, 23.763], [2.031, 8.328, 18.436], [3.035, 8.619, 22.286], [9.398, 3.388, 19.664], [1.534, 7.901, 14.422], [9.002, 5.862, 17.79], [4.406, 1.626, 23.764], [2.96, 8.832, 20.204], [9.696, 6.866, 21.825], [4.445, 6.871, 21.804], [3.768, 9.523, 17.89], [6.426, 3.611, 16.375], [8.288, 5.122, 22.309], [3.788, 4.264, 14.832], [8.287, 1.622, 22.308], [0.455, 6.867, 23.403], [7.173, 6.874, 22.013], [5.695, -0.126, 23.396], [4.404, 8.624, 23.76], [5.21, 7.903, 17.878], [0.456, 3.366, 23.403], [1.916, -0.134, 22.003], [4.444, 3.37, 21.808], [9.966, 7.932, 13.72], [7.043, 9.052, 13.638], [8.525, 5.123, 20.256], [5.697, 3.373, 23.396], [5.772, 1.416, 19.776], [8.578, 8.922, 20.093], [6.844, 5.124, 23.826], [0.989, 8.394, 16.586], [1.919, 3.37, 22.006], [9.66, 8.623, 23.78], [7.288, 0.158, 19.038], [9.051, 10.06, 15.306], [1.606, 1.616, 23.821], [9.149, -0.045, 18.09], [5.697, 6.874, 23.393], [0.437, 4.425, 18.984], [2.231, 4.512, 17.328], [8.944, 6.961, 19.527], [0.485, 5.617, 17.203], [1.571, 6.195, 15.572], [3.036, 1.619, 22.289], [6.847, 1.626, 23.831], [7.169, -0.124, 22.014], [2.121, 3.226, 18.924], [6.844, 8.625, 23.827], [3.035, 5.121, 22.288], [4.144, -0.076, 19.645], [1.916, 6.869, 22.001], [8.287, 8.625, 22.307], [1.147, 10.177, 18.51], [6.307, 4.232, 18.974], [5.917, 8.586, 16.162], [4.443, -0.128, 21.807], [9.664, 1.616, 23.777], [9.695, -0.137, 21.822], [3.463, 5.621, 16.138], [-0.274, 0.178, 19.801], [0.483, 2.015, 19.717], [5.871, 9.291, 19.317], [7.117, 5.326, 17.29], [8.821, 9.445, 13.608], [3.292, 4.43, 19.994], [8.935, 5.336, 13.375], [5.287, 8.098, 11.789], [2.486, 0.2, 13.336], [4.937, 3.224, 19.665], [3.352, 6.97, 17.871], [6.942, 1.966, 15.849], [7.661, 5.834, 15.622], [9.94, 6.62, 12.654], [0.385, 7.2, 18.934], [0.467, 1.787, 16.758], [8.732, 2.19, 15.361], [2.405, 8.838, 12.905], [7.583, 5.856, 14.122], [4.267, 9.971, 14.351], [5.255, 8.486, 14.45], [2.758, 1.94, 14.206], [4.038, 2.811, 18.123], [1.246, 10.075, 14.789], [9.148, 0.255, 12.274], [6.674, 0.751, 17.218]]}, "run_times": ["melt and quench of 2 cells with the learned potential PET-MAD, 64 runs (169 atoms): 2,091 to 5,476 s each on 4 vCPUs (AMD EPYC, Intel Xeon).", "r²SCAN relaxation, 128 runs (169 atoms): 141 to 1,250 s each on 16 vCPUs (AMD EPYC, Intel Xeon).", "HSE06 single point, 4 runs (169 atoms): 439 to 1,078 s each on 16 vCPUs (AMD EPYC, Intel Xeon)."]}